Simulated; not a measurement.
{"formula": "Hf2ZrAu4Sn4", "space_group": "I-42m", "property": "Mössbauer parameters", "of": {"nucleus": "119Sn"}, "method": {"name": "r²SCAN", "program": "dft", "known_error": "In our tests its isomer shifts missed 27 measured ones by 0.12 mm/s on average, and its splittings were typically a quarter off, and too large for tin(II)."}, "notes": ["The parameters are for atoms at rest. Velocities are for the γ ray of 23.87 keV. The splitting has the sign of eQVzz, for the excited level's tabulated quadrupole moment Q of −132 mb (Stone, IAEA, INDC(NDS)-0833, 2021). A site's number counts its element's sites in the structure's order.", "The isomer shift is against CaSnO₃ or SnO₂, from the density at the nucleus by a straight line that is fitted to the measured shifts of 27 sites. How well it ranks similar crystals hasn't been tested.", "Spin–orbit coupling is left out, which can move the gradients at and beside Hf, Au and Sn. In our tests it moved some heavy elements' by next to nothing, and Bi's in Bi₂Se₃ by over half.", "The remaining notes are on the crystal's structure and ground state.", "In an intermetallic compound, boride, carbide or silicide of a transition metal, the gap in r²SCAN can be too wide as well as too narrow."], "structure": {"cell": {"a": 6.439, "c": 12.78}, "sites": [["Hf", "4d", 0, 0.5, 0.25], ["Zr", "2a", 0, 0, 0], ["Au", "8i", 0.2393, 0.2393, 0.129], ["Sn", "4c", 0, 0.5, 0], ["Sn", "4e", 0, 0, 0.2655]], "relaxed_in": "r²SCAN", "starting_structure": "a calculated one from the Open Quantum Materials Database"}, "values": {"sites": {"Sn1": {"isomer_shift_mm_per_s": 1.68, "quadrupole_splitting_mm_per_s": -0.93, "Vzz_1e21_V_per_m2": 11.2, "asymmetry": 0.16, "Vzz_axis": "at right angles to c"}, "Sn2": {"isomer_shift_mm_per_s": 1.65, "quadrupole_splitting_mm_per_s": 0.88, "Vzz_1e21_V_per_m2": -10.3, "asymmetry": 0.4, "Vzz_axis": "at right angles to c"}}, "mean_isomer_shift_mm_per_s": 1.67}, "ground_state": {"method": "r²SCAN", "program": "dft", "energy_above_hull_meV_per_atom": 2, "magnetic_order": "none"}, "notes_on_the_results": {"notes": ["By Löwdin's projections, Sn1's valence shell holds 1.50 s and 3.16 p electrons, of which the p orbital along the axis of Vzz holds 0.96 electrons, and the two across it 1.10 each on average; Sn2's valence shell holds 1.47 s and 3.13 p electrons, of which the p orbital along the axis of Vzz holds 1.13 electrons, and the two across it 1.00 each on average. These counts move charge from anions to cations, so they compare only between sites with like neighbours, and to about 0.03 electron. In our tests an imbalance of under 0.2 electron followed the gradient poorly. In a few test crystals an s electron was worth about +3.6 mm/s of shift, and a p electron −0.4."]}, "run_times": {"this_property": ["r²SCAN single point with electric field gradients (11 atoms, 147 k-points): 32 s on 4 vCPUs (Intel Xeon).", "r²SCAN single point (11 atoms, 147 k-points): 30 s on 4 vCPUs (AMD EPYC).", "Together these used 4.1 vCPU-minutes."]}}